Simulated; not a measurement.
{"formula": "Ca5Mg4In", "space_group": "P4/mmm", "property": "optical response and colour of a metal", "method": {"name": "r²SCAN", "program": "dft", "known_error": "In our tests on 21 metals, its reflectance near 633 nm missed the measured one by 4 percentage points in the median, but by 19 to 28 in copper, TiN and AuAl₂, and in an earlier test by 38 in VN."}, "notes": ["The spectrum is that of independent particles, without local fields or spin–orbit coupling. The free electrons' damping isn't calculated, but taken as 0.1 eV. The transitions between bands are smeared by 0.1 eV, and their lifetimes, which would smooth peaks and dips, are left out.", "A reflectance is a flat surface's at normal incidence, and the colour is that of its mirror reflection in daylight. They and ε are means over polarisations. The film is free-standing and has that mean ε, and the sunlight is AM1.5G. The sphere is far smaller than the wavelength, and a value for a range is a mean over photon energy. The dip is the lowest clear local minimum from 390 to 750 nm, and its place is only rough.", "The lowest plasmon is taken as the first energy at which ε₁ rises through zero with an ε₂ under 2, or under 5 if that zero is sharp. The strongest peak of energy loss can lie far higher. Over 8 eV ε₁ often grazes zero, so the plasmon can be many eV wide, and another zero could have counted. Its energy hasn't been tested against measurement."], "structure": {"cell": {"a": 3.933, "c": 19.782}, "sites": [["Ca", "1a", 0, 0, 0], ["Ca", "2g", 0, 0, 0.2033], ["Ca", "2g", 0, 0, 0.4061], ["Mg", "2h", 0.5, 0.5, 0.1014], ["Mg", "2h", 0.5, 0.5, 0.3042], ["In", "1d", 0.5, 0.5, 0.5]], "relaxed_in": "r²SCAN", "starting_structure": "a calculated one from the Alexandria database"}, "values": {"unscreened_plasma_energy_of_free_electrons_eV": 5.14, "least_unscreened_plasma_energy_over_polarisations_eV": 4.74, "polarisation_of_plasmon_and_onset": "across c", "lowest_plasmon_eV": 9.92, "interband_onset_eV": null, "reflectance_percent": {"450 nm": 57, "550 nm": 59, "633 nm": 62, "650 nm": 63}, "permittivity_at_633_nm": {"ε1": -7.6, "ε2": 10}, "dip_in_reflectance": {"wavelength_nm": 390, "reflectance_percent": 54}, "interband_ε2": {"0.5 eV": 34, "0.75 eV": 10, "1 eV": 6.2, "1.25 eV": 9.3, "1.5 eV": 12, "2 eV": 9.4, "3 eV": 5.6, "5 eV": 2.2}, "plasmonic_quality_−ε1/ε2_at_633_nm": 0.75, "colour_CIELAB": {"L*": 82, "a*": 1, "b*": 2, "C*": 2}, "sunlight_absorbed_by_an_opaque_piece_percent": 31, "daylight_through_a_10_nm_film_percent": 40, "width_of_hyperbolic_range_eV": 0.0, "absorption_of_a_small_sphere_in_water_um2_per_um3": {"400 to 700 nm": 32, "700 to 1350 nm": 7.5}, "mean_interband_ε2_from_800_to_2500_nm": 11}, "ground_state": {"method": "r²SCAN", "program": "dft", "energy_above_hull_meV_per_atom": 47, "magnetic_order": "none"}, "notes_on_the_results": {"notes": ["The free electrons' plasma energy is 5.14 eV (5.3 across c and 4.7 along c). The plasmon is given for light polarised across c, where the crystal conducts best. With the transitions between bands, the lowest plasmon lies at 9.92 eV, where that polarisation's ε₁ rises through zero and ε₂, with the free electrons' part, is 0.17.", "Up to 8 eV, the mean ε₂ of the transitions between bands has local peaks of 12 at 1.5 eV and 2.9 at 5.6 eV. For light polarised across c, the ε₂ of the transitions between bands is already over 1 at 0.3 eV, the lowest energy that is looked at, so no onset is given. A clear window, in which it stays under 1 just above the plasmon, is looked for only where the plasmon lies under 5 eV.", "At 633 nm, depending on the polarisation, it reflects 63% across c and 60% along c, a contrast of 3 points.", "Between 0.5 and 5 eV, a small sphere of it in water absorbs with its most prominent peak at 4.34 eV, where its cross-section for each volume is 170 μm² per μm³ and ε is −2.8 + 2.4i for the polarisation that absorbs most. The sphere's plasmon needs ε₁ near −3.5 and a small ε₂."]}, "run_times": {"this_property": ["r²SCAN single point with independent-particle optics (10 atoms, 256 k-points, 128-point k-mesh for the optics, 164 bands, k·p interpolation between the k-points): 98 s on 4 vCPUs (AMD EPYC)."]}}